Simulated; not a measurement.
{"title": "Dissociative adsorption, on bare TiN(100): Cu(acac)₂ dissociates at its bond to acac", "sort": "dissociative adsorption", "process": "Steps of this sort occur in chemical vapour and atomic layer deposition. These molecules and this surface are one of many combinations that were calculated for comparison, and need not be a working process.", "equation": "Cu(acac)₂ → Cu(acac)* + acac*", "notation": "A star marks what is bound to the surface. acac is acetylacetonato.", "surface": "bare TiN(100)", "molecules": ["Cu(acac)₂, bis(acetylacetonato)copper"], "series": [{"series": "on several surfaces: Cu(acac)₂ dissociates at its bond to acac", "what_changes": "the surface", "here": "bare TiN(100)"}], "method": {"slab": "The slab was cut from the bulk crystal, with 4 atomic layers. The lowest 2 are held at the bulk's places. The cell has r²SCAN+rVV10's own lattice constants. For this record DFT relaxed all but the 52 held atoms of the slab's 104 (Ti₅₂N₅₂), in a periodic cell of 10.77 by 10.77 Å at 90° (1.16 nm²) that is 25 Å high.", "dft": "Plane-wave PAW DFT in our DFT code, with a cutoff of 540 eV (around which the plane waves fade out), a 3×3 mesh of k-points centred on Γ, Gaussian smearing of 0.2 eV and a dipole correction. Each gas is one molecule in a box, at the same cutoff. Structures were converged on r²SCAN+rVV10's own forces, to 0.03 eV/Å unless a doubt says otherwise, by our optimiser, in which a learned potential only chooses the next point. Each energy is then a single point with a search for lower electronic states, magnetic ones included. The values in rev-vdW-DF2 and RPBE are such single points on r²SCAN+rVV10's structures, and not those methods' own minima or saddles. RPBE has no dispersion term, so can put a state that dispersion binds, as it does a large adsorbed molecule, far too high.", "search": "Paths were searched with the potential PET-MAD (PET-MAD-S 1.6, learned from r²SCAN without spin), with D3(BJ) added. From 6 choices of reacting atoms it relaxed 224 poses with the bonds half made, tried to climb from 38 of them to saddles, and drove the bonds from 20 other starts, and found 11 paths, repeats included. The choices were of these sorts: with the molecule's Cu brought to an N atom bonded to five Ti, and its O to a Ti atom bonded to five N; over one Ti atom; with the molecule's Cu brought to a Ti atom bonded to five N, and its O to a Ti atom bonded to five N. A second learned potential made 185 further searches for saddles and relaxed 200 poses of the adsorbed gas. 7 of the lowest paths were then tried in DFT. The record gives one that runs downhill from the gas if there is one, and otherwise the lowest, preferring those without side reactions. A lower path, or another reaction altogether, may exist. Any barrier between the gas and the path's start wasn't searched for in DFT.", "warnings": "The optimiser's points go through the program's interface for dynamics, which can warn of a trajectory's energy whenever the search jumps to an unrelated structure. A real change of electronic state at a given structure shows against its single point, and is then listed as a doubt."}, "known_errors": ["This sort of step missed our check against measurements. Against 10 barriers from the gas to the dissociation of H₂, CH₄ and NH₃ on elemental metals, derived from experiments, r²SCAN+rVV10 was off by 0.34 eV on average (55% of their mean size), and too low in 9. Of 24 differences over 0.3 eV between those cases, r²SCAN+rVV10 had the right sign in 24, and was off by 0.26 eV (35%) on average. Most of the references are for a rigid face, where ours relaxes. That of H₂ on Ru is on the way in from the gas, where ours is a later saddle. No precursor was checked.", "In 97 random steps of this kind, searched with one potential, a second search with twice the tries found a path more than 0.1 eV lower, or one with no barrier, in 16, where barriers averaged 0.9 eV. Three slower ones hadn't ended, and neither search can find a mechanism that wasn't among its routes.", "On our structures, mostly of non-metals, VASP's single points repeated 133 of r²SCAN+rVV10's barriers to 0.008 eV on average (1% of their mean size), and 159 reaction energies to 0.012 eV (1%). A finer k-mesh moved such values by under 0.01 eV on average (under 1%), and by 0.17 eV at most.", "Reactions weren't tested so.", "Energies are electronic ones, extrapolated to no smearing, with no zero-point, thermal or entropy terms and no spin–orbit coupling. They hold for this slab and coverage, and the slab's size wasn't varied for this case."], "doubts": ["Some of these results are doubtful; see the notes after them."], "reacting_bonds": {"site_and_mechanism": "over one Ti atom", "bonds_to_break": ["Cu105–O108", "Cu105–O112"], "pairs_that_the_search_drew_together": ["Cu105–Ti82", "O108–Ti82"]}, "outcome": "No saddle was found, and the barrier is unknown. The path ran downhill, but from a shallow minimum 1.26 eV above the adsorbed complex, and the way there wasn't calculated. So from that complex this path needs at least that much.", "values": [{"quantity": "barrier", "definition": "No saddle was found, in r²SCAN+rVV10. The other methods didn't test that.", "eV": null}, {"quantity": "adsorption energy", "definition": "The energy of the adsorbed complex less that of the reactants apart. It's negative where the gas binds, before it reacts. Only places near the reacting sites were searched.", "eV": {"r²SCAN+rVV10": -4.11, "rev-vdW-DF2": -3.61, "RPBE": -0.76}, "agreement": "The slab's 2 methods with dispersion agree on the sign, and span 0.50 eV, or 12% of r²SCAN+rVV10's value. RPBE, without dispersion, has the same sign as r²SCAN+rVV10."}, {"quantity": "reaction energy", "definition": "The energy of the path's end less that of the reactants apart. It's negative where the step releases energy. The product is the minimum in which this path ends, and may not be the lowest.", "eV": {"r²SCAN+rVV10": -3.68, "rev-vdW-DF2": -3.35, "RPBE": -0.78}, "agreement": "The slab's 2 methods with dispersion agree on the sign, and span 0.33 eV, or 9% of r²SCAN+rVV10's value. RPBE, without dispersion, has the same sign as r²SCAN+rVV10."}, {"quantity": "reaction energy to the lowest product found", "definition": "The same equation's energy, to the lowest product of a separate search over sites and conformers, which a learned potential proposed and DFT relaxed. No path to that product was calculated. This case's series take this value. Its route or site, before it relaxed: over one Ti atom. In it Ti82 is bonded to N94, O122, N69, N95, N103 and N104; Cu105 is bonded to O108, N104 and O112; O122 is bonded to C121 and Ti82; O126 is bonded to C124 and Ti86.", "eV": {"r²SCAN+rVV10": -3.95, "rev-vdW-DF2": -3.65, "RPBE": -1.42}, "agreement": "The slab's 2 methods with dispersion agree on the sign, and span 0.30 eV, or 8% of r²SCAN+rVV10's value. RPBE, without dispersion, has the same sign as r²SCAN+rVV10."}], "notes": ["DFT's first path began at -2.85 eV from the reactants apart in r²SCAN+rVV10, had no saddle, and left the barrier unknown. It then tried the proposed paths that have saddles. That gave a path whose saddles and end reach -3.28 eV, and whose last energy, with any further reactions, is -3.52 eV. It was less sound or not clearly better, so this record gives the first. The first's last energy is -3.68 eV.", "rev-vdW-DF2's values are less sure, since the program warned of the path's end (density in vacuum).", "RPBE's values are less sure, since the program warned of the path's end (density in vacuum)."], "states": {"about": "All of these are r²SCAN+rVV10's, unless a key names another method. An atom's number is its place in the cell, and a bonded neighbour is any atom within about 1.3 times the sum of the covalent radii, which at a saddle can be a mere contact. Energies count from the surface before the step, with any arriving gas far away. Stiff vibrations are the harmonic ones above 1300 cm⁻¹, of the atoms around the reacting bonds alone. Atoms' moments are Hirshfeld's. Where a molecule has no bound empty level, its LUMO is a state of its box. A d band's centre is taken from 10 eV below the Fermi level to 5 eV above. The dipole is the whole cell's, and is positive where its positive end is on top.", "in_order": [{"state": "the surface before the step", "is": "a minimum", "bonded_neighbours_Å": {"Ti82": "N69 2.00, N104 2.12, N95 2.12, N103 2.12, N94 2.12"}, "bader_charges_e": {"Ti82": 1.84}, "work_function_eV": 2.79, "d_band_centres_from_the_fermi_level_eV": {"Ti82": 0.6}, "dipole_e_Å": -0.14}, {"state": "the arriving gas", "is": "a molecule of CuC₁₀H₁₄O₄", "lengths_Å": {"Cu105–O108": 1.91, "Cu105–O112": 1.91}, "stiff_vibrations_per_cm": [1430, 1560], "bonded_neighbours_Å": {"Cu105": "O112 1.91, O122 1.91, O126 1.91, O108 1.91", "O108": "C107 1.27, Cu105 1.91", "O112": "C110 1.27, Cu105 1.91"}, "bader_charges_e": {"Cu105": 1.21, "O108": -1.18, "O112": -1.18}, "moments_muB": {"molecule": 1.0, "Cu105": 0.62}, "homo_lumo_gap_eV": {"r²SCAN+rVV10": 1.88}}, {"state": "the adsorbed complex", "is": "a minimum off the path, the lowest that was found with the gas whole, which may lie at another site", "energy_eV": -4.11, "lengths_Å": {"Cu105–O108": 2.01, "Cu105–O112": 2.05, "O122–Ti91": 2.09, "O112–Ti87": 2.09}, "bonded_neighbours_Å": {"Ti87": "N95 2.09, N74 2.11, N96 2.12, N99 2.13, N100 2.15, O112 2.09", "Ti91": "N104 2.09, N78 2.11, N103 2.12, N101 2.13, N100 2.15, O122 2.09", "Cu105": "O126 2.01, O108 2.01, O122 2.05, O112 2.05, N100 2.18", "O108": "C107 1.31, Cu105 2.01, Ti90 2.09", "O112": "C110 1.31, Cu105 2.05, Ti87 2.09", "O122": "C121 1.31, Cu105 2.05, Ti91 2.09"}, "bader_charges_e": {"Ti87": 1.96, "Ti91": 1.96, "Cu105": 0.94, "O108": -1.26, "O112": -1.25, "O122": -1.25, "sum over the atoms from the gas": -1.25}, "moments_muB": {"cell": 0.84, "Ti87": 0.03, "Ti91": 0.03, "Cu105": -0.15, "O108": 0.02, "O112": 0.02, "O122": 0.02}, "work_function_eV": 2.69, "dipole_e_Å": -0.09, "other_bonds_since_the_reactants": "Ti87–O112, Ti88–O126, Ti90–O108, Ti91–O122 and N100–Cu105 formed"}, {"state": "the path's start", "is": "a minimum", "energy_eV": -2.85, "lengths_Å": {"Cu105–O108": 1.95, "Cu105–O112": 2.03, "Cu105–Ti82": 3.0, "O108–Ti82": 2.27}, "other_bonds_since_the_reactants": "Ti81–O126 and Ti91–C109 formed"}, {"state": "the path's end", "is": "a minimum", "energy_eV": -3.68, "lengths_Å": {"Cu105–O108": 2.51, "Cu105–O112": 4.63, "Cu105–Ti82": 2.96, "O108–Ti82": 2.11}, "stiff_vibrations_per_cm": [1410, 1443], "bonded_neighbours_Å": {"Ti82": "N104 2.09, N69 2.10, N103 2.10, N95 2.14, N94 2.16, O108 2.11", "Cu105": "O122 1.85, O126 2.13, N94 1.86", "O108": "C107 1.27, Ti82 2.11", "O112": "C110 1.27, Ti90 2.11"}, "bader_charges_e": {"Ti82": 1.95, "Cu105": 0.66, "O108": -1.27, "O112": -1.26, "sum over the atoms from the gas": -1.0}, "work_function_eV": 2.56, "dipole_e_Å": -0.01, "other_bonds_since_the_reactants": "Ti81–O126, Ti90–O112, Ti91–C109 and N94–Cu105 formed"}]}, "structures": {"about": "Positions in Å of the reacting groups and the atoms that hold them, with the vacuum along +z. The slab is periodic in its plane, so two bonded atoms may be printed a cell apart. The minima and saddles are r²SCAN+rVV10's.", "the path's start": "N69 9.94 4.14 10.26; Ti81 8.29 1.64 12.36; Ti82 9.94 4.16 12.35; Ti90 5.81 3.31 12.26; Ti91 7.45 5.82 12.32; N94 10.36 2.06 12.34; N95 12.02 4.56 12.37; N103 7.87 3.74 12.36; N104 9.54 6.24 12.29; Cu105 9.09 2.92 14.94; C106 10.03 6.90 15.30; C107 9.18 5.74 14.89; O108 9.82 4.69 14.55; C109 7.77 5.86 14.94; C110 6.88 4.78 15.21; C111 5.48 5.14 15.65; O112 7.18 3.56 15.22; H113 9.64 7.85 14.93; H114 10.07 6.97 16.39; H115 11.06 6.77 14.94; H116 7.40 6.85 15.17; H117 5.19 6.15 15.34; H118 5.42 5.07 16.74; H119 4.77 4.42 15.23; C120 12.72 0.70 15.63; C121 11.32 1.05 15.19; O122 11.03 2.27 15.11; C123 10.39 -0.03 15.02; C124 8.99 0.13 15.01; C125 8.08 -0.89 15.61; O126 8.39 1.15 14.51; H127 12.99 -0.33 15.38; H128 13.43 1.38 15.18; H129 12.79 0.82 16.72; H130 10.76 -0.99 15.36; H131 7.61 -1.50 14.82; H132 7.27 -0.37 16.13; H133 8.57 -1.57 16.30", "the path's end": "N69 9.94 4.14 10.26; Ti81 8.22 1.62 12.36; Ti82 9.92 4.18 12.36; Ti90 5.81 3.31 12.38; Ti91 7.44 5.83 12.31; N94 10.37 2.07 12.38; N95 12.02 4.57 12.37; N103 7.87 3.73 12.26; N104 9.54 6.24 12.34; Cu105 10.52 1.97 14.23; C106 9.77 6.29 15.57; C107 8.90 5.26 14.91; O108 9.51 4.26 14.43; C109 7.49 5.53 14.92; C110 6.31 4.73 14.86; C111 5.07 5.36 15.45; O112 6.17 3.54 14.44; H113 9.28 7.24 15.76; H114 10.12 5.88 16.53; H115 10.67 6.45 14.96; H116 7.28 6.50 15.35; H117 5.08 6.45 15.40; H118 5.00 5.07 16.50; H119 4.19 4.97 14.95; C120 10.70 1.31 18.31; C121 10.11 1.39 16.92; O122 10.94 1.75 16.03; C123 8.76 1.06 16.76; C124 8.00 1.08 15.58; C125 6.59 0.56 15.60; O126 8.45 1.49 14.46; H127 10.04 0.81 19.02; H128 11.67 0.81 18.27; H129 10.89 2.33 18.67; H130 8.24 0.72 17.64; H131 6.54 -0.35 14.99; H132 5.93 1.30 15.15; H133 6.26 0.31 16.61"}, "notes_on_the_results": {"doubts": ["The program warned of the electronic state or energy of the lowest product (density in vacuum).", "The program warned of the lowest product in rev-vdW-DF2 (density in vacuum).", "The program warned of the lowest product in RPBE (density in vacuum).", "In the adsorbed complex the molecule comes within 2.3 Å of its periodic image, so the values are those of a crowded layer.", "The program warned of the electronic state or energy of the path's end (density in vacuum)."]}, "run_times": ["search for the step's paths with the learned potential PET-MAD and D3(BJ) (133 atoms): 3,967 s on 16 vCPUs (Intel Xeon).", "first guesses at the step's saddles with the learned potential PET-MAD and D3(BJ) (133 atoms): 407 s on 16 vCPUs (Intel Xeon).", "searches for saddles and their ends with a learned potential, and not DFT, 3 runs (133 atoms): 39 to 264 s each on one shared H100.", "turning groups about their bonds, with no energies: 2 s on 4 vCPUs (AMD EPYC).", "relaxations with a learned potential, and not DFT, 2 runs (133 atoms): 58 to 101 s each on one shared H100.", "checks of the proposed structures with the learned potential PET-MAD and D3(BJ), 2 runs (133 atoms): 16 to 205 s each on 8 vCPUs (AMD EPYC, Intel Xeon).", "r²SCAN+rVV10 relaxation in our DFT code, with the learned potential PET-MAD choosing the steps (104 atoms): 229 s on 16 vCPUs (Intel Xeon).", "r²SCAN+rVV10 single point in our DFT code, with a search for lower electronic states (104 atoms): 948 s on 16 vCPUs (Intel Xeon).", "r²SCAN+rVV10 relaxation of a molecule in our DFT code, with the learned potential PET-MAD choosing the steps, 2 runs (29 atoms): 71 to 670 s each on 16 vCPUs (AMD EPYC).", "r²SCAN+rVV10 single point of a molecule in our DFT code, with a search for lower electronic states (29 atoms): 47 s on 16 vCPUs (AMD EPYC).", "r²SCAN+rVV10 search for saddles and their ends in our DFT code, with the learned potential PET-MAD choosing the steps, 2 runs (133 atoms): 47,022 to 54,035 s each on 32 vCPUs (AMD EPYC, Intel Xeon).", "r²SCAN+rVV10 single point in our DFT code, with a search for lower electronic states, 12 runs (133 atoms): 270 to 1,391 s each on 32 vCPUs (AMD EPYC, AMD EPYC 9755, Intel Xeon, Intel Xeon 6975P-C).", "r²SCAN+rVV10 relaxation in our DFT code, with the learned potential PET-MAD choosing the steps, 7 runs (133 atoms): 569 to 2,023 s each on 32 vCPUs (AMD EPYC, Intel Xeon).", "search for the lowest product with the learned potential PET-MAD and D3(BJ) (133 atoms): 980 s on 16 vCPUs (AMD EPYC).", "rev-vdW-DF2 single point in our DFT code, with a search for lower electronic states, 2 runs (104 to 133 atoms): 417 to 700 s each on 16 vCPUs (AMD EPYC, AMD EPYC 9755).", "RPBE single point in our DFT code, with a search for lower electronic states, 2 runs (104 to 133 atoms): 407 to 557 s each on 16 vCPUs (AMD EPYC, Intel Xeon).", "rev-vdW-DF2 single point of a molecule in our DFT code, with a search for lower electronic states (29 atoms): 40 s on 16 vCPUs (AMD EPYC).", "RPBE single point of a molecule in our DFT code, with a search for lower electronic states (29 atoms): 27 s on 16 vCPUs (AMD EPYC).", "rev-vdW-DF2 single points on 2 structures in our DFT code, with a search for lower electronic states (133 atoms): 1,068 s on 32 vCPUs (Intel Xeon).", "RPBE single points on 2 structures in our DFT code, with a search for lower electronic states (133 atoms): 432 s on 32 vCPUs (AMD EPYC).", "r²SCAN+rVV10 force constants by finite differences in our DFT code, 2 runs (133 atoms): 5,275 to 8,391 s each on 32 vCPUs (AMD EPYC, Intel Xeon).", "r²SCAN+rVV10 force constants by finite differences in our DFT code, 6 runs (29 to 133 atoms): 500 to 15,132 s each on 16 vCPUs (AMD EPYC, Intel Xeon).", "rev-vdW-DF2 single points on 3 structures in our DFT code, with a search for lower electronic states (133 atoms): 1,216 s on 32 vCPUs (Intel Xeon 6975P-C).", "RPBE single points on 3 structures in our DFT code, with a search for lower electronic states (133 atoms): 659 s on 32 vCPUs (AMD EPYC)."]}